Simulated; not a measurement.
{"formula": "Ba2SrB2S6", "space_group": "C2/m", "property": "infrared spectrum", "method": {"name": "r²SCAN+rVV10, from the harmonic vibrations at Γ and the Born charges, with the response to a field in r²SCAN", "program": "dft", "known_error": "In our tests of r²SCAN on 200 measured infrared and Raman lines of 41 crystals, half of the frequencies were within 1.6% and nine in ten within 7%, soft ones worst, but no intensity was compared with a measurement."}, "notes": ["By symmetry, the optical modes are 9Ag + 6Bg, seen in Raman spectra alone; and 6Au + 9Bu, seen in infrared spectra alone.", "Only a few kinds of bond are examined in naming a mode's motion, so it may also stretch others.", "The lines are at their harmonic, transverse frequencies. Stability away from Γ wasn't calculated. Intensities are areas, averaged over directions and for a mole of the formula as it's written. A relative one has the largest as 100, and is null where symmetry forbids the line. Brackets give the direction of the field that is absorbed. Only the main shares of the kinetic energy are given.", "The remaining notes are on the crystal's structure and ground state.", "The gap in r²SCAN+rVV10 is typically 20 to 30% too narrow, by our tests."], "caution": "Some of these results are doubtful; see the notes after them.", "structure": {"cell": {"a": 11.586, "b": 6.607, "c": 8.143, "beta": 118.77}, "sites": [["Ba", "4i", 0.2062, 0, 0.703], ["Sr", "2a", 0, 0, 0], ["B", "4i", 0.4599, 0, 0.2601], ["S", "4i", 0.2818, 0, 0.1521], ["S", "8j", 0.0513, 0.2636, 0.3135]], "relaxed_in": "r²SCAN+rVV10", "starting_structure": "a calculated one from the Alexandria database"}, "values": {"infrared_active_lines": 15, "strongest_line_cm-1": 840, "its_intensity_km_per_mol": 2112, "total_intensity_km_per_mol": 5562, "highest_polar_longitudinal_frequency_cm-1": 888, "lines": [{"frequency_cm-1": 56, "symmetry": "Bg", "relative_intensity": null, "raman_active": true, "kinetic_energy": "Ba 89%"}, {"frequency_cm-1": 60, "symmetry": "Au (∥ b)", "relative_intensity": 5, "raman_active": false, "kinetic_energy": "S 81%, Sr 18%", "motion": "turns BS₃ groups"}, {"frequency_cm-1": 73, "symmetry": "Au (∥ b)", "relative_intensity": 3, "raman_active": false, "kinetic_energy": "Ba 42%, Sr 35%, S 22%"}, {"frequency_cm-1": 73, "symmetry": "Ag", "relative_intensity": null, "raman_active": true, "kinetic_energy": "Ba 90%"}, {"frequency_cm-1": 79, "symmetry": "Ag", "relative_intensity": null, "raman_active": true, "kinetic_energy": "Ba 95%"}, {"frequency_cm-1": 91, "symmetry": "Bg", "relative_intensity": null, "raman_active": true, "kinetic_energy": "S 87%", "motion": "shifts BS₃ groups"}, {"frequency_cm-1": 97, "symmetry": "Bu (⊥ b)", "relative_intensity": 5, "raman_active": false, "kinetic_energy": "Ba 50%, Sr 25%, S 22%"}, {"frequency_cm-1": 101, "symmetry": "Bu (⊥ b)", "relative_intensity": 4, "raman_active": false, "kinetic_energy": "Ba 47%, Sr 32%, S 18%"}, {"frequency_cm-1": 103, "symmetry": "Bg", "relative_intensity": null, "raman_active": true, "kinetic_energy": "S 95%", "motion": "turns BS₃ groups"}, {"frequency_cm-1": 117, "symmetry": "Bu (⊥ b)", "relative_intensity": 5, "raman_active": false, "kinetic_energy": "S 86%", "motion": "turns BS₃ groups"}, {"frequency_cm-1": 119, "symmetry": "Ag", "relative_intensity": null, "raman_active": true, "kinetic_energy": "S 91%"}, {"frequency_cm-1": 125, "symmetry": "Au (∥ b)", "relative_intensity": 12, "raman_active": false, "kinetic_energy": "S 81%", "motion": "turns BS₃ groups"}, {"frequency_cm-1": 140, "symmetry": "Ag", "relative_intensity": null, "raman_active": true, "kinetic_energy": "S 85%", "motion": "shifts BS₃ groups"}, {"frequency_cm-1": 144, "symmetry": "Bu (⊥ b)", "relative_intensity": 22, "raman_active": false, "kinetic_energy": "S 49%, Sr 46%"}, {"frequency_cm-1": 170, "symmetry": "Bg", "relative_intensity": null, "raman_active": true, "kinetic_energy": "S 98%", "motion": "turns BS₃ groups"}, {"frequency_cm-1": 183, "symmetry": "Ag", "relative_intensity": null, "raman_active": true, "kinetic_energy": "S 90%", "motion": "shifts BS₃ groups"}, {"frequency_cm-1": 188, "symmetry": "Bu (⊥ b)", "relative_intensity": 11, "raman_active": false, "kinetic_energy": "Sr 51%, S 44%"}, {"frequency_cm-1": 199, "symmetry": "Au (∥ b)", "relative_intensity": 5, "raman_active": false, "kinetic_energy": "S 77%, Sr 23%", "motion": "turns BS₃ groups"}, {"frequency_cm-1": 252, "symmetry": "Bg", "relative_intensity": null, "raman_active": true, "kinetic_energy": "S 93%", "motion": "bends BS₃ groups"}, {"frequency_cm-1": 254, "symmetry": "Au (∥ b)", "relative_intensity": 0, "raman_active": false, "kinetic_energy": "S 90%", "motion": "bends BS₃ groups"}, {"frequency_cm-1": 281, "symmetry": "Ag", "relative_intensity": null, "raman_active": true, "kinetic_energy": "S 93%", "motion": "bends BS₃ groups"}, {"frequency_cm-1": 293, "symmetry": "Bu (⊥ b)", "relative_intensity": 0, "raman_active": false, "kinetic_energy": "S 88%", "motion": "bends BS₃ groups"}, {"frequency_cm-1": 432, "symmetry": "Bu (⊥ b)", "relative_intensity": 0, "raman_active": false, "kinetic_energy": "B 88%", "motion": "bends BS₃ groups"}, {"frequency_cm-1": 445, "symmetry": "Ag", "relative_intensity": null, "raman_active": true, "kinetic_energy": "B 88%", "motion": "bends BS₃ groups"}, {"frequency_cm-1": 474, "symmetry": "Bu (⊥ b)", "relative_intensity": 0, "raman_active": false, "kinetic_energy": "S 99%", "motion": "stretches B–S symmetrically"}, {"frequency_cm-1": 475, "symmetry": "Ag", "relative_intensity": null, "raman_active": true, "kinetic_energy": "S 100%", "motion": "stretches B–S symmetrically"}, {"frequency_cm-1": 825, "symmetry": "Bg", "relative_intensity": null, "raman_active": true, "kinetic_energy": "B 84%, S 16%", "motion": "stretches B–S antisymmetrically"}, {"frequency_cm-1": 831, "symmetry": "Au (∥ b)", "relative_intensity": 90, "raman_active": false, "kinetic_energy": "B 85%", "motion": "stretches B–S antisymmetrically"}, {"frequency_cm-1": 840, "symmetry": "Bu (⊥ b)", "relative_intensity": 100, "raman_active": false, "kinetic_energy": "B 85%, S 15%", "motion": "stretches B–S antisymmetrically"}, {"frequency_cm-1": 844, "symmetry": "Ag", "relative_intensity": null, "raman_active": true, "kinetic_energy": "B 84%, S 16%", "motion": "stretches B–S antisymmetrically"}]}, "ground_state": {"method": "r²SCAN+rVV10", "program": "dft", "energy_above_hull_meV_per_atom": 43, "magnetic_order": "none"}, "notes_on_the_results": {"notes": ["The second strongest line, at 831 cm⁻¹, is 90% as strong as the strongest, so a small error could make them change places.", "The Born charges, as means over directions and each element's atoms, are 2.74 for Ba, 2.63 for Sr, 1.72 for B and −1.93 for S. A line's dipole needn't follow from the mean Born charges, since their principal values run from −0.25 to 2.77 for B and from −3.19 to −1.10 for S."]}, "run_times": {"this_property": ["r²SCAN+rVV10 finite-difference Γ-point phonons with their ground state (11 atoms, 60 k-points): 97 s on 16 vCPUs (Intel Xeon).", "r²SCAN DFPT permittivity and Born charges with their ground state (11 atoms, 60 k-points, further k-points of its own for the field's response): 13 s on 16 vCPUs (AMD EPYC).", "Together these used 29 vCPU-minutes."]}}